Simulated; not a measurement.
{"formula": "Sr2GaWO6", "space_group": "P2_1/c", "property": "infrared spectrum", "method": {"name": "r²SCAN+U (U = 3 eV on W), from the harmonic vibrations at Γ and the Born charges, with those charges from Berry phases, and with the electronic permittivity in HSE06", "program": "dft", "known_error": "In our tests of r²SCAN on 200 measured infrared and Raman lines of 41 crystals, half of the frequencies were within 1.6% and nine in ten within 7%, soft ones worst, but no intensity was compared with a measurement; none of those tests was on a magnet."}, "notes": ["In our tests HSE06's electronic permittivity was 5% below the measured one in MnO, and 7 to 25% below PBEsol+U's in four oxides.", "By symmetry, the optical modes are 12Ag + 12Bg, seen in Raman spectra alone; and 17Au + 16Bu, seen in infrared spectra alone.", "Only a few kinds of bond are examined in naming a mode's motion, so it may also stretch others.", "The lines are at their harmonic, transverse frequencies. Stability away from Γ wasn't calculated. Intensities are areas, averaged over directions and for a mole of the formula as it's written. A relative one has the largest as 100, and is null where symmetry forbids the line. Brackets give the direction of the field that is absorbed. Only the main shares of the kinetic energy are given.", "The values leave out spin–orbit coupling.", "The remaining notes are on the crystal's structure and ground state.", "The gap in r²SCAN+U may be too narrow, but a U on Mo or W can also open a gap in a crystal that is really a metal.", "The magnetic orders were compared without spin–orbit coupling, which is strong on W, and can change which is lowest.", "r²SCAN+U can choose the wrong magnetic order, or give one to a crystal that really has none.", "A U can give moments to a compound with one d electron that really has none, as it does the metal SrVO₃, and VO₂, whose ions really pair."], "caution": "Some of these results are doubtful; see the notes after them.", "structure": {"cell": {"a": 5.571, "b": 5.535, "c": 9.654, "beta": 125.16}, "sites": [["Sr", "4e", 0.2486, 0.0017, 0.7494], ["Ga", "2a", 0, 0, 0], ["W", "2d", 0.5, 0, 0.5], ["O", "4e", 0.2196, 0.2514, 0.4756], ["O", "4e", 0.2403, 0.7547, 0.4801], ["O", "4e", 0.2905, -0.001, 0.2475]], "relaxed_in": "r²SCAN+U (U = 3 eV on W)", "starting_structure": "a calculated one from the Alexandria database"}, "values": {"infrared_active_lines": 33, "strongest_line_cm-1": 620, "its_intensity_km_per_mol": 1209, "total_intensity_km_per_mol": 10269, "highest_polar_longitudinal_frequency_cm-1": 770, "lines": [{"frequency_cm-1": 27, "symmetry": "Ag", "relative_intensity": null, "raman_active": true, "kinetic_energy": "O 66%, Sr 34%"}, {"frequency_cm-1": 48, "symmetry": "Bg", "relative_intensity": null, "raman_active": true, "kinetic_energy": "O 97%"}, {"frequency_cm-1": 54, "symmetry": "Bg", "relative_intensity": null, "raman_active": true, "kinetic_energy": "O 99%"}, {"frequency_cm-1": 98, "symmetry": "Au (∥ b)", "relative_intensity": 0, "raman_active": false, "kinetic_energy": "Sr 63%, W 24%"}, {"frequency_cm-1": 101, "symmetry": "Bu (⊥ b)", "relative_intensity": 0, "raman_active": false, "kinetic_energy": "Sr 59%, W 37%"}, {"frequency_cm-1": 112, "symmetry": "Au (∥ b)", "relative_intensity": 0, "raman_active": false, "kinetic_energy": "Sr 71%, W 27%"}, {"frequency_cm-1": 117, "symmetry": "Bg", "relative_intensity": null, "raman_active": true, "kinetic_energy": "Sr 98%"}, {"frequency_cm-1": 128, "symmetry": "Ag", "relative_intensity": null, "raman_active": true, "kinetic_energy": "Sr 63%, O 37%"}, {"frequency_cm-1": 131, "symmetry": "Bu (⊥ b)", "relative_intensity": 0, "raman_active": false, "kinetic_energy": "Ga 33%, Sr 28%, W 27%"}, {"frequency_cm-1": 133, "symmetry": "Au (∥ b)", "relative_intensity": 33, "raman_active": false, "kinetic_energy": "Sr 60%, W 17%, O 16%"}, {"frequency_cm-1": 137, "symmetry": "Bg", "relative_intensity": null, "raman_active": true, "kinetic_energy": "Sr 97%"}, {"frequency_cm-1": 137, "symmetry": "Ag", "relative_intensity": null, "raman_active": true, "kinetic_energy": "Sr 59%, O 41%"}, {"frequency_cm-1": 139, "symmetry": "Au (∥ b)", "relative_intensity": 0, "raman_active": false, "kinetic_energy": "Sr 42%, Ga 29%, W 23%"}, {"frequency_cm-1": 142, "symmetry": "Ag", "relative_intensity": null, "raman_active": true, "kinetic_energy": "Sr 94%"}, {"frequency_cm-1": 144, "symmetry": "Bu (⊥ b)", "relative_intensity": 23, "raman_active": false, "kinetic_energy": "Sr 66%, W 18%"}, {"frequency_cm-1": 150, "symmetry": "Au (∥ b)", "relative_intensity": 0, "raman_active": false, "kinetic_energy": "W 66%, Ga 23%"}, {"frequency_cm-1": 152, "symmetry": "Bu (⊥ b)", "relative_intensity": 18, "raman_active": false, "kinetic_energy": "Sr 65%, W 20%"}, {"frequency_cm-1": 162, "symmetry": "Ag", "relative_intensity": null, "raman_active": true, "kinetic_energy": "O 50%, Sr 50%"}, {"frequency_cm-1": 171, "symmetry": "Bg", "relative_intensity": null, "raman_active": true, "kinetic_energy": "Sr 95%"}, {"frequency_cm-1": 209, "symmetry": "Bu (⊥ b)", "relative_intensity": 54, "raman_active": false, "kinetic_energy": "Ga 50%, O 37%"}, {"frequency_cm-1": 215, "symmetry": "Au (∥ b)", "relative_intensity": 73, "raman_active": false, "kinetic_energy": "Ga 48%, O 39%"}, {"frequency_cm-1": 220, "symmetry": "Au (∥ b)", "relative_intensity": 0, "raman_active": false, "kinetic_energy": "Ga 60%, O 30%"}, {"frequency_cm-1": 235, "symmetry": "Bu (⊥ b)", "relative_intensity": 17, "raman_active": false, "kinetic_energy": "O 74%, Ga 16%"}, {"frequency_cm-1": 246, "symmetry": "Ag", "relative_intensity": null, "raman_active": true, "kinetic_energy": "O 100%"}, {"frequency_cm-1": 252, "symmetry": "Au (∥ b)", "relative_intensity": 1, "raman_active": false, "kinetic_energy": "O 89%"}, {"frequency_cm-1": 253, "symmetry": "Bu (⊥ b)", "relative_intensity": 97, "raman_active": false, "kinetic_energy": "Ga 57%, O 38%"}, {"frequency_cm-1": 258, "symmetry": "Au (∥ b)", "relative_intensity": 5, "raman_active": false, "kinetic_energy": "O 67%, Ga 20%"}, {"frequency_cm-1": 270, "symmetry": "Bu (⊥ b)", "relative_intensity": 36, "raman_active": false, "kinetic_energy": "O 57%, Ga 30%"}, {"frequency_cm-1": 272, "symmetry": "Au (∥ b)", "relative_intensity": 1, "raman_active": false, "kinetic_energy": "O 80%"}, {"frequency_cm-1": 280, "symmetry": "Au (∥ b)", "relative_intensity": 70, "raman_active": false, "kinetic_energy": "O 60%, W 28%"}, {"frequency_cm-1": 283, "symmetry": "Bu (⊥ b)", "relative_intensity": 16, "raman_active": false, "kinetic_energy": "O 60%, W 23%, Ga 16%"}, {"frequency_cm-1": 288, "symmetry": "Ag", "relative_intensity": null, "raman_active": true, "kinetic_energy": "O 100%"}, {"frequency_cm-1": 289, "symmetry": "Au (∥ b)", "relative_intensity": 0, "raman_active": false, "kinetic_energy": "Ga 49%, O 33%, W 17%"}, {"frequency_cm-1": 289, "symmetry": "Bg", "relative_intensity": null, "raman_active": true, "kinetic_energy": "O 97%"}, {"frequency_cm-1": 296, "symmetry": "Bu (⊥ b)", "relative_intensity": 51, "raman_active": false, "kinetic_energy": "O 49%, W 30%, Ga 21%"}, {"frequency_cm-1": 306, "symmetry": "Bg", "relative_intensity": null, "raman_active": true, "kinetic_energy": "O 99%"}, {"frequency_cm-1": 307, "symmetry": "Bu (⊥ b)", "relative_intensity": 4, "raman_active": false, "kinetic_energy": "O 77%, Ga 16%"}, {"frequency_cm-1": 313, "symmetry": "Bu (⊥ b)", "relative_intensity": 48, "raman_active": false, "kinetic_energy": "O 80%"}, {"frequency_cm-1": 358, "symmetry": "Bu (⊥ b)", "relative_intensity": 3, "raman_active": false, "kinetic_energy": "O 64%, Ga 16%"}, {"frequency_cm-1": 377, "symmetry": "Bg", "relative_intensity": null, "raman_active": true, "kinetic_energy": "O 99%"}, {"frequency_cm-1": 380, "symmetry": "Au (∥ b)", "relative_intensity": 0, "raman_active": false, "kinetic_energy": "O 76%"}, {"frequency_cm-1": 398, "symmetry": "Ag", "relative_intensity": null, "raman_active": true, "kinetic_energy": "O 100%"}, {"frequency_cm-1": 406, "symmetry": "Ag", "relative_intensity": null, "raman_active": true, "kinetic_energy": "O 100%"}, {"frequency_cm-1": 427, "symmetry": "Bg", "relative_intensity": null, "raman_active": true, "kinetic_energy": "O 100%"}, {"frequency_cm-1": 434, "symmetry": "Au (∥ b)", "relative_intensity": 0, "raman_active": false, "kinetic_energy": "O 82%"}, {"frequency_cm-1": 579, "symmetry": "Ag", "relative_intensity": null, "raman_active": true, "kinetic_energy": "O 100%", "motion": "stretches W–O and Ga–O"}, {"frequency_cm-1": 581, "symmetry": "Bg", "relative_intensity": null, "raman_active": true, "kinetic_energy": "O 100%", "motion": "stretches W–O and Ga–O"}, {"frequency_cm-1": 589, "symmetry": "Au (∥ b)", "relative_intensity": 5, "raman_active": false, "kinetic_energy": "O 95%", "motion": "stretches W–O and Ga–O"}, {"frequency_cm-1": 592, "symmetry": "Ag", "relative_intensity": null, "raman_active": true, "kinetic_energy": "O 100%", "motion": "stretches W–O and Ga–O"}, {"frequency_cm-1": 597, "symmetry": "Bu (⊥ b)", "relative_intensity": 77, "raman_active": false, "kinetic_energy": "O 97%", "motion": "stretches W–O and Ga–O"}, {"frequency_cm-1": 616, "symmetry": "Bu (⊥ b)", "relative_intensity": 15, "raman_active": false, "kinetic_energy": "O 96%", "motion": "stretches W–O and Ga–O"}, {"frequency_cm-1": 620, "symmetry": "Au (∥ b)", "relative_intensity": 100, "raman_active": false, "kinetic_energy": "O 96%", "motion": "stretches W–O and Ga–O"}, {"frequency_cm-1": 627, "symmetry": "Au (∥ b)", "relative_intensity": 0, "raman_active": false, "kinetic_energy": "O 96%", "motion": "stretches W–O and Ga–O"}, {"frequency_cm-1": 633, "symmetry": "Bu (⊥ b)", "relative_intensity": 99, "raman_active": false, "kinetic_energy": "O 97%", "motion": "stretches W–O and Ga–O"}, {"frequency_cm-1": 735, "symmetry": "Bg", "relative_intensity": null, "raman_active": true, "kinetic_energy": "O 99%", "motion": "stretches W–O and Ga–O"}, {"frequency_cm-1": 825, "symmetry": "Bg", "relative_intensity": null, "raman_active": true, "kinetic_energy": "O 100%", "motion": "stretches W–O and Ga–O"}, {"frequency_cm-1": 850, "symmetry": "Ag", "relative_intensity": null, "raman_active": true, "kinetic_energy": "O 100%", "motion": "stretches W–O and Ga–O"}]}, "ground_state": {"method": "r²SCAN+U", "program": "dft", "energy_above_hull_meV_per_atom": 28, "magnetic_order": "ferromagnetic"}, "notes_on_the_results": {"notes": ["The second strongest line, at 633 cm⁻¹, is 99% as strong as the strongest, so a small error could make them change places.", "The Born charges, as means over directions and each element's atoms, are 2.56 for Sr, 4.24 for Ga, 6.04 for W and −2.57 for O. A line's dipole needn't follow from the mean Born charges, since their principal values run from −4.36 to −1.70 for O.", "The lowest vibration at Γ, at 27 cm⁻¹, is too near zero to tell whether the crystal would distort.", "The remaining notes are on the crystal's structure and ground state.", "The lowest calculated mixture of competing phases rests on the fitted energy of W, with which that metal's compounds are usually off by 0.1 eV for each of its atoms, and seldom by over 0.3. Alloys and other metal-rich compounds of W are left out in r²SCAN+U, and one of them might lower the mixture."]}, "run_times": {"this_property": ["r²SCAN+U finite-difference Γ-point phonons with their ground state (20 atoms, 96 k-points, spin-polarised): 19 min on 16 vCPUs (Intel Xeon).", "r²SCAN+U single point with Berry-phase polarisation, 31 runs (20 atoms, 245 k-points, spin-polarised): 43 s to 3.1 min each on 16 vCPUs, summing to 54 min.", "HSE06 single point (20 atoms, 36 k-points, spin-polarised): 8.2 min on 16 vCPUs (Intel Xeon).", "HSE06 DFPT permittivity and Born charges with their ground state (20 atoms, 36 k-points, further k-points of its own for the field's response, spin-polarised): 8.6 min on 32 vCPUs (Intel Xeon).", "Together these used 26 vCPU-hours."]}}